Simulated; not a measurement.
{"formula": "Mo0.359W0.641S2", "space_group": "R3m", "property": "random alloy", "of": {"alloy": "Mo1-xWxS2", "x": 0.641}, "method": {"name": "r²SCAN+rVV10 on a special quasirandom cell of 117 atoms, at 0 K and without the entropy of mixing; the gap is HSE06's without spin–orbit coupling, self-consistent on one k-point, plus what a dense mesh adds in the end members, and with degenerate band edges averaged", "program": "The DFT code, and icet 4.0 for the arrangement", "known_error": "In our tests on 150 semiconductors to which it gave 1 to 4 eV, HSE06 missed the measured gap by 0.3 eV on average, and was up to about 1 eV too narrow in ionic ones; in 15 alloys, mostly of tetrahedral semiconductors, its bowing was 0.2 eV off on average."}, "notes": ["A point with no name holds a band edge of an end member, and in the alloy may lie on a valley's slope.", "The distances are means over each shared site's 6 nearest atoms.", "The formation energy is relative to bcc Mo, bcc W and orthorhombic S₈.", "Our list of phases has no other structure of this formula, so none was compared.", "Coordinates of k are in the reciprocal axes of the conventional cell."], "structure": {"cell": {"a": 3.174, "c": 18.67}, "sites": [[{"Mo": 0.359, "W": 0.641}, "3a", 0, 0, 0], ["S", "3a", 0, 0, 0.2499], ["S", "3a", 0, 0, 0.4168]], "relaxed_in": "r²SCAN+rVV10", "starting_structure": "one between the relaxed MoS2 and WS2, both begun in the structure of MoS2, which is a measured one from the Crystallography Open Database"}, "values": {"band_gap_eV": 1.53, "band_gap_with_spin_orbit_eV": 1.51, "gap_type": "indirect", "valence_top_at": "zone-boundary point k = (0, 0, 1.5)", "conduction_bottom_at": "near k = (0.33, 0.33, 0)", "least_direct_gap_at_the_points_calculated_eV": 2.22, "gaps_to_the_conduction_edge_at_other_points_eV": {"near k = (0.18, 0.18, 0)": 1.56}, "bowing_at_this_x_eV": 0.11, "end_members_gaps_in_this_structure_eV": {"MoS2": 1.42, "WS2": 1.6}, "mixing_energy_meV_per_atom": -1.5, "interaction_parameter_eV_per_shared_site": -0.02, "formation_energy_eV_per_atom": -0.944, "density_g_per_cm3": 6.62, "volume_Å3_per_atom": 18.1, "volume_above_vegards_law_percent": 0.1, "mean_nearest_neighbour_distances_Å": {"Mo–S": 2.41, "W–S": 2.4}}, "ground_state": {"method": "r²SCAN+rVV10", "program": "dft", "energy_above_hull_meV_per_atom": 0}, "notes_on_the_results": {"notes": ["The gap with spin–orbit coupling is HSE06's, less the 0.02 eV that the coupling takes from r²SCAN+rVV10's gap in this cell.", "The structure is the supercell's average, in MoS2's symmetry, and the atoms lie up to 0.01 Å from its sites. A learned potential took the relaxation's first steps, and DFT finished it."]}, "run_times": {"this_property": ["r²SCAN+rVV10 single point, 4 runs (3 atoms): from 3 s (196 k-points, spin-polarised) to 9 s (312 k-points) on 4 vCPUs (AMD EPYC), summing to 22 s.", "r²SCAN+rVV10 relaxation, 4 runs (3 atoms): from 4 s (196 k-points, 8 steps) to 9 s (196 k-points, 7 steps) on 4 vCPUs (AMD EPYC), summing to 24 s.", "r²SCAN+rVV10 relaxation (117 atoms, 2×2×2 k-mesh, 7 steps): 2.7 min on 16 vCPUs (AMD EPYC).", "r²SCAN+rVV10 single point with band energies, 6 runs (3 atoms): from 3 s (196 k-points, bands at 38 k-points) to 5 s (39 k-points, bands at 3 k-points) on 4 vCPUs (AMD EPYC), summing to 23 s.", "r²SCAN+rVV10 single point with band energies (117 atoms, 1 k-point, bands at 7 k-points): 59 s on 16 vCPUs (AMD EPYC).", "The learned potential PET-MAD, first guess at the structure, which DFT may not use (3 atoms): 16 s on 4 vCPUs (AMD EPYC).", "The learned potential PET-MAD, relaxations of the shaken end members, with the choice of their supercell (117 atoms): 47 s on 4 vCPUs (AMD EPYC).", "HSE06 single point with band energies, 4 runs (3 atoms, bands at 3 k-points): from 8 s to 14 s (both of those: 432 k-points) on 16 vCPUs (AMD EPYC), summing to 42 s.", "icet and the learned potential PET-MAD, search for a special quasirandom structure, and its relaxation to start DFT from (117 atoms): 61 s on 4 vCPUs (AMD EPYC).", "r²SCAN+rVV10+SOC single point with band energies, 2 runs (3 atoms, 39 k-points, bands at 3 k-points): 5 to 8 s each on 4 vCPUs (AMD EPYC).", "r²SCAN+rVV10+SOC single point with band energies (117 atoms, 1 k-point, bands at 2 k-points): 2.2 min on 16 vCPUs (AMD EPYC).", "HSE06 single point with unfolded bands (117 atoms, 1 k-point, bands at 3 k-points): 18 min on 32 vCPUs (AMD EPYC).", "Together these used 11 vCPU-hours.", "Its runs, timed or not, include those on its pure end members."]}}